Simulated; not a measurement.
{"formula": "La3NS3", "space_group": "Pnma", "property": "Bader charges", "method": {"name": "r²SCAN, with Bader's analysis of the density", "program": "our DFT code", "known_error": "In our tests on over 100 crystals, our DFT code's and VASP's mean charges of an element differed by 0.01 e in the median, and by about 0.3 e at most, in perchlorates, where our DFT code's match a calculation with all the electrons."}, "notes": ["Sites are numbered by element in the order of the structure's list, and are given only where an element's atoms differ by 0.05 e or more.", "A Bader charge is not an oxidation state: in a salt it's usually smaller, and in an alloy it also counts how the atoms share the space.", "Our own script averages the atoms' charges, and gives any maximum of the density on a bond between two like atoms of a non-metal or metalloid to those atoms.", "The remaining notes are on the crystal's structure and ground state.", "The gap in r²SCAN is typically 20 to 30% too narrow, by our tests."], "structure": {"cell": {"a": 12.317, "b": 4.165, "c": 13.268}, "sites": [["La", "4c", 0.0364, 0.25, 0.1522], ["La", "4c", 0.0913, 0.25, 0.626], ["La", "4c", 0.226, 0.25, 0.8693], ["N", "4c", 0.0525, 0.25, 0.7978], ["S", "4c", 0.0751, 0.25, 0.3925], ["S", "4c", 0.2681, 0.25, 0.203], ["S", "4c", 0.3579, 0.25, 0.5003]], "relaxed_in": "r²SCAN", "starting_structure": "a calculated one from the Materials Project"}, "values": {"mean_charges_e": {"La": 1.9, "N": -1.67, "S": -1.34}, "charges_of_unlike_sites_e": {"La1": 1.93, "La2": 1.88, "La3": 1.88, "S1": -1.37, "S2": -1.32, "S3": -1.34}, "mean_basin_volumes_Å3": {"La": 21.3, "N": 16.4, "S": 29.9}}, "ground_state": {"method": "r²SCAN", "program": "our DFT code", "energy_above_hull_meV_per_atom": 0, "magnetic_order": "none"}, "run_times": {"this_property": ["Our DFT code, r²SCAN single point with Bader charges (28 atoms, 81 k-points): 17 s on 16 vCPUs (AMD EPYC)."]}}